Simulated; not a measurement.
{"formula": "Ag2F5", "space_group": "P-1", "property": "pair of antisites", "of": {"defect": "Ag and F on each other's sites", "charge": 0}, "method": {"name": "r²SCAN supercell, relaxed in a fixed cell", "program": "dft", "known_error": "It wasn't checked against measurement; in our tests larger cells changed it by up to 0.52 eV, and may change it by more where the two atoms aren't neighbours or leave their sites."}, "notes": ["Only the neutral defect was calculated, though in a crystal with a gap a charged one may cost less.", "An element's sites are numbered in the order in which the structure lists them.", "The remaining notes are on the crystal's structure and ground state.", "r²SCAN can choose the wrong magnetic order, or give one to a crystal that really has none."], "caution": "Some of these results are doubtful; see the notes after them.", "values": {"energy_to_exchange_two_nearby_atoms_eV": null}, "structure": {"cell": {"a": 4.923, "b": 7.373, "c": 11.178, "alpha": 88.72, "beta": 90.75, "gamma": 105.72}, "sites": [["Ag", "1a", 0, 0, 0], ["Ag", "1b", 0, 0, 0.5], ["Ag", "1c", 0, 0.5, 0], ["Ag", "1g", 0, 0.5, 0.5], ["Ag", "2i", 0.455, 0.2876, 0.2672], ["Ag", "2i", 0.4561, 0.7786, 0.2517], ["F", "2i", 0.0151, 0.6594, 0.6355], ["F", "2i", 0.069, 0.7766, 0.9234], ["F", "2i", 0.1164, 0.6256, 0.1599], ["F", "2i", 0.1639, 0.7304, 0.4079], ["F", "2i", 0.2103, 0.0551, 0.6595], ["F", "2i", 0.3092, 0.1677, 0.9133], ["F", "2i", 0.3439, 0.0497, 0.1845], ["F", "2i", 0.3878, 0.1457, 0.4191], ["F", "2i", 0.4414, 0.4749, 0.6483], ["F", "2i", 0.47, 0.5724, 0.8803]], "relaxed_in": "r²SCAN", "starting_structure": "a measured one from the Crystallography Open Database"}, "ground_state": {"method": "r²SCAN", "program": "dft", "energy_above_hull_meV_per_atom": 0, "magnetic_order": "ferrimagnetic"}, "notes_on_the_results": {"notes": ["Those differ slightly, which adds to the error of any difference between the runs, and can by itself fail a check.", "Its energy isn't settled. Of the 60 atoms over 5.1 Å away, it moves 1 by more than the 0.5 Å that is allowed. The largest such move is F's 0.51 Å, so the supercell may be too small for it, or the crystal unstable. It changes the moments of atoms over 5.1 Å away by up to 0.4 μB, so the supercell has left the crystal's magnetic state. A pair that lies 0.95 eV above the cheapest fails a check. The relaxation of its likeliest form didn't finish, and that may lie lower than the rest. In a supercell of 112 atoms that repeats every 10.6 Å, the calculation gave 3.01 eV for the exchange of Ag5–F10 (1.91 Å). The cell's net moment changed by 0.29 μB. A lone swap's energy in this crystal may be very different, so nothing here counts as a value. Ag3–F3 (2.03 Å), Ag1–F7 (2.62 Å), Ag3–F2 (2.14 Å), Ag4–F9 (2.76 Å), Ag5–F9 (1.95 Å), Ag6–F2 (3.97 Å), Ag6–F7 (2.32 Å), Ag6–F8 (3.42 Å), Ag6–F9 (2.32 Å), Ag6–F10 (3.11 Å), Ag3–F6 (3.38 Å), Ag3–F6 (3.74 Å), Ag2–F4 (2.58 Å), Ag1–F2 (1.98 Å), Ag6–F3 (2.03 Å), Ag3–F10 (2.61 Å), Ag6–F6 (2.16 Å), Ag5–F7 (1.94 Å), Ag4–F1 (1.93 Å), Ag5–F3 (3.72 Å), Ag3–F7 (4.45 Å), Ag2–F9 (3.97 Å), Ag1–F6 (1.94 Å), Ag2–F1 (2.92 Å), Ag5–F1 (2.74 Å), Ag5–F8 (1.96 Å), Ag5–F1 (2.70 Å), Ag5–F2 (3.26 Å), Ag5–F5 (3.64 Å), Ag4–F7 (5.32 Å), Ag4–F5 (4.36 Å), Ag5–F6 (4.38 Å), Ag3–F7 (4.48 Å), Ag2–F4 (4.18 Å), Ag2–F8 (3.56 Å), Ag6–F3 (3.88 Å), Ag1–F3 (4.87 Å), Ag1–F7 (3.96 Å), Ag3–F10 (3.08 Å), Ag2–F1 (5.11 Å), Ag4–F9 (3.19 Å), Ag6–F4 (3.98 Å) and Ag1–F6 (4.02 Å) don't count, since on relaxing one of the two atoms goes back to its own site, or to another site of its element, or a like atom takes the site that it left. But the exchange of Ag1–F2 (1.98 Å) then leaves another defect, with an atom of Ag 1.1 Å from the nearest Ag site. That takes only about 1.6 eV, on the relaxation's k-points and with no further check, so the crystal may disorder more easily than its swap suggests.", "The remaining notes are on the crystal's structure and ground state.", "Its opposed Ag moments are equal, as in an antiferromagnet, and it counts as ferrimagnetic only because no symmetry relates their sites.", "Against the structure on which the magnetic orders were first compared, the lowest one's relaxation strains the crystal by up to 1.1% and shifts atoms by up to 0.15 Å.", "Without a U, the gap in r²SCAN of a compound with moments on an open d shell can be several times too narrow."]}, "run_times": {"this_property": ["The learned potential PET-OMat, relaxations of a supercell with an antisite pair, 2 runs (112 atoms): 7.5 min (57 defect positions) and 15 min (87 defect positions) on 16 vCPUs.", "r²SCAN relaxation in a fixed cell, 66 runs (112 atoms, 8 k-points, spin-polarised): from 1.7 min (6 steps) to 25 min (50 steps) on 16 vCPUs, summing to 12 h.", "r²SCAN single point, 177 runs (spin-polarised): from 15 s (28 atoms, 32 k-points) to 9.9 min (112 atoms, 32 k-points) on 16 vCPUs, summing to 6.4 h.", "r²SCAN relaxation in a fixed cell, 5 runs (112 atoms, 8 k-points, spin-polarised): from 1.9 h (11 steps) to 3.7 h (36 steps) on 16 vCPUs (AMD EPYC), summing to 16 h.", "r²SCAN relaxation in a fixed cell, with its SCF unconverged, 14 runs (112 atoms, 8 k-points, spin-polarised): from 37 min to 4.6 h (35 steps) on 16 vCPUs, summing to 43 h.", "r²SCAN relaxation in a fixed cell, out of memory, 7 runs (112 atoms, 8 k-points, spin-polarised): 3 to 12 s each on 32 vCPUs (AMD EPYC), summing to 48 s.", "r²SCAN single point, 4 runs (112 atoms, 8 k-points, spin-polarised): 9.9 to 12 min each on 16 vCPUs (AMD EPYC), summing to 44 min.", "Together these used 1251 vCPU-hours.", "Its runs, timed or not, include those on the perfect crystal."]}}